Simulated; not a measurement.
{"formula": "TlGaO2", "space_group": "Ima2", "property": "effective masses", "method": {"name": "r²SCAN without spin–orbit coupling or phonons, as the bare bands' conductivity masses, averaged over each edge's carriers at 300 K", "program": "The DFT code and BoltzTraP2 26.3.1", "known_error": "Without spin–orbit coupling, masses in compounds of Tl, Pb, Bi, Po or At can be far off, and in our tests on two lead chalcogenides were about four times the measured ones or more."}, "notes": ["A carrier's mass is the harmonic mean over directions.", "The distance to the next band is the least at one k-point, among the states within 0.1 eV of the edge.", "Spin–orbit coupling on its heavy atoms can change the masses markedly.", "Coordinates of k are in the reciprocal axes of the conventional cell.", "The remaining notes are on the crystal's structure and ground state.", "The gap in r²SCAN is typically 20 to 30% too narrow, by our tests.", "With spin–orbit coupling a gap in r²SCAN is usually too narrow, so it needn't be nearer the real one than the gap without."], "structure": {"cell": {"a": 5.782, "b": 8.067, "c": 5.386}, "sites": [["Tl", "4b", 0.25, 0.1263, 0], ["Ga", "4b", 0.25, 0.6267, 0.0222], ["O", "4a", 0, 0, 0.6264], ["O", "4b", 0.25, 0.6714, 0.6872]], "relaxed_in": "r²SCAN", "starting_structure": "a calculated one from the Open Quantum Materials Database"}, "values": {"electron_mass_mₑ": 0.53, "electron_masses_by_direction_mₑ": {"along c": 0.5, "along b": 0.55, "along a": 0.56}, "electron_density_of_states_mass_mₑ": 1.4, "effective_density_of_conduction_states_at_300_K_per_cm3": 4e+19, "conduction_bottom_at": "near k = (0.5, 0.5, 0.17)", "distance_to_the_next_conduction_band_eV": 1.49, "hole_mass_mₑ": 1.6, "hole_masses_by_direction_mₑ": {"along a": 0.99, "along c": 1.6, "along b": 4.9}, "hole_density_of_states_mass_mₑ": 3.1, "effective_density_of_valence_states_at_300_K_per_cm3": 1.3e+20, "valence_top_at": "near k = (0.5, 0, 0)", "distance_to_the_next_valence_band_eV": 0.56}, "ground_state": {"method": "r²SCAN", "program": "dft", "energy_above_hull_meV_per_atom": 0, "magnetic_order": "none"}, "run_times": {"this_property": ["r²SCAN single point with band energies, 3 runs (8 atoms, 72 k-points): from 8 s (bands at 2 k-points) to 16 s (bands at 77 k-points) on 4 vCPUs, summing to 37 s.", "r²SCAN single point with band energies, 4 runs (8 atoms, 72 k-points): from 5 s (bands at 285 k-points) to 11 s (bands at 320 k-points) on 16 vCPUs, summing to 33 s.", "BoltzTraP2, band interpolation and Boltzmann transport (8 atoms, 3 bands, 694 irreducible k-points): 31 s on 4 vCPUs (Intel Xeon).", "Together these used 13 vCPU-minutes."]}}